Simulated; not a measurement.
{"formula": "MgMn3TiO8", "space_group": "C2/m", "property": "effective masses", "method": {"name": "r²SCAN+U without spin–orbit coupling or phonons, as the bare bands' conductivity masses, averaged over each edge's carriers at 300 K", "program": "The DFT code and BoltzTraP2 26.3.1"}, "notes": ["A carrier's mass is the harmonic mean over directions.", "The distance to the next band is the least at one k-point, among the states within 0.1 eV of the edge.", "The moments are held in their order, which a real crystal may have lost at 300 K. Another order, even of nearly the same energy, can halve or double a heavy mass.", "Values are capped at 50 mₑ. A heavier mass is only rough, and the interpolation's noise can make it far too light.", "These masses can depend strongly on the U, and with the same U two codes differed by a quarter in one of our tests. Real carriers in such a crystal may hop as small polarons, which are left out.", "The remaining notes are on the crystal's structure and ground state.", "In our tests on oxides of divalent Mn or Ni, the gap in r²SCAN with a U was mostly too narrow, by up to 1.8 eV.", "r²SCAN+U can choose the wrong magnetic order, or give one to a crystal that really has none."], "caution": "Some of these results are doubtful; see the notes after them.", "structure": {"cell": {"a": 10.163, "b": 5.827, "c": 6.212, "beta": 124.22}, "sites": [["Mg", "2a", 0, 0, 0], ["Mn", "2d", 0, 0.5, 0.5], ["Mn", "4e", 0.25, 0.25, 0], ["Ti", "2b", 0, 0.5, 0], ["O", "4i", 0.2457, 0, 0.1953], ["O", "4i", 0.2637, 0, 0.8089], ["O", "8j", 0.0238, 0.2635, 0.8022]], "relaxed_in": "r²SCAN+U (U = 1.7 eV on Mn and 1.4 eV on Ti)", "starting_structure": "a calculated one from the Materials Project"}, "values": {"electron_mass_mₑ": 3.0, "electron_masses_by_direction_mₑ": {"along b": 1.4, "at 2° from a": 4.0, "at 2° from the normal to the ab plane": 29}, "electron_density_of_states_mass_mₑ": 6.7, "effective_density_of_conduction_states_at_300_K_per_cm3": 4.3e+20, "distance_to_the_next_conduction_band_of_its_spin_eV": 0.0, "hole_mass_mₑ": 3.1, "hole_masses_by_direction_mₑ": {"at 17° from the normal to the ab plane": 1.5, "along b": 3.6, "at 17° from a": "over 50"}, "hole_density_of_states_mass_mₑ": 7.2, "effective_density_of_valence_states_at_300_K_per_cm3": 4.8e+20, "distance_to_the_next_valence_band_of_its_spin_eV": 0.31}, "ground_state": {"method": "r²SCAN+U", "program": "dft", "energy_above_hull_meV_per_atom": 102, "magnetic_order": "antiferromagnetic"}, "notes_on_the_results": {"notes": ["Holes: 1.48 mₑ at 17° from the normal to the ab plane, 3.58 along b and 160 at 17° from a, with a harmonic mean of 3.12. Their density-of-states mass, with all bands and valleys, is 7.17 mₑ. At the edge's own wavevector, the next band of its spin lies 0.63 eV lower. Among the states within 0.1 eV of the edge, that vertical distance falls to about 0.31 eV.", "The gap of these bands, 1.34 eV, is well under HSE06's, 2.38, but HSE06 can overstate the gaps of such compounds, so either may be the nearer.", "The magnetic cell is twice as large as the crystal's primitive cell. That folds the bands, so the next band can be the same one, brought from another wavevector.", "The remaining notes are on the crystal's structure and ground state.", "Another structure of this formula, one from the Materials Project in space group Cm, lies 10 meV per atom below the crystal.", "In rougher runs, whose k-points may differ, another magnetic order lies only 1.3 meV per Mn above the one that is given, and has a gap in r²SCAN+U that is about 0.3 eV narrower."], "on_the_method": {"known_error": "We have no test on magnets or on bands as narrow as its holes', whose masses depend strongly on the functional and the U, and whose real carriers often hop as small polarons."}}, "run_times": {"this_property": ["r²SCAN+U single point with band energies, 7 runs (26 atoms, 144 k-points, spin-polarised): from 30 s (bands at 1 k-point) to 2.5 min (bands at 320 k-points) on 16 vCPUs, summing to 10 min.", "BoltzTraP2, band interpolation and Boltzmann transport (26 atoms, 10 bands, 681 irreducible k-points): 36 s on 4 vCPUs (AMD EPYC).", "Together these used 2.7 vCPU-hours."]}}